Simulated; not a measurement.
{"property": "segregation of a dopant, solute or vacancy to a planar fault", "host": "Zr", "host_structure": "hcp", "fault": "I2 stacking fault on (0 0 0 1)", "guest": "Os on a site of Zr", "series": ["Guests on sites of Zr at the I2 stacking fault on (0 0 0 1) in hcp Zr"], "definition": "A segregation energy is that of the cell with the guest at a site, less that with it at the reference, 11.6 Å from the fault's middle. A negative one means that the fault binds the guest.", "method": "r²SCAN, with plane waves and PAW, in a fixed periodic cell of 120 sites, in which the faults lie 26 Å apart and the guest 11.2 Å from its images. The learned potential PET-MAD, which knows no charge, relaxed 12 starts, with the guest or its neighbours pushed off each site. r²SCAN relaxed every atom, from each ideal site and from a form off it, keeping each start's symmetry. The plane waves faded out smoothly about a cutoff of 540 eV, with Gaussian smearing of 0.2 eV, and energies are taken to zero width. It was relaxed on 3×3×1 k-points, and its energy is on 6×6×2. The DFT code's search for lower electronic states ran on each final structure, on the coarser mesh, and included magnetic ones. PBEsol and RPBE repeated the main sites as single points on r²SCAN's structures, at 330 and 330 eV. The structures were scaled by 0.986 for PBEsol and 1.007 for RPBE, which brings the pure host to that functional's own volume. There is no spin–orbit coupling, and no vibration or temperature. Neighbours are listed out to 3.89 Å, or to 1.22 times the nearest one's distance if that is more. As the guest left the centre of a far site, it was also pushed that way at each site where it had stayed at the centre, and the opposite way to its move at every site, and relaxed again.", "known_errors": "No segregation energy has been checked directly. The changes that they imply in an intrinsic fault's energy missed their check against four measured alloys of Cu and Ag, with 5 to 10% of solute: all fell, as measured, but the median error was 75% (8 mJ/m²), and the three of Cu fell too far. Wider or longer cells, or denser k-meshes, moved the energies of ten substitutional solutes in nonmagnetic elemental metals by 0.005 eV (5%) on average, and at most by 0.02. Larger cells weren't tried in compounds. A search with three times the starts and no symmetry changed one of 13 cases drawn at random, none of them an interstitial, by over 0.01 eV. That was Ni in TiN, by 0.06, which can leave its site in several directions. A metal's expansion is an estimate, corrected by the finer mesh's stress and a guessed stiffness, and can differ by 0.05 Å from its relaxed structure's.", "doubts": ["Some of these results are doubtful; see the notes after them."], "segregation_energy_on_the_site_nearest_the_fault's_middle_eV": {"r2SCAN": 0.063, "PBEsol": 0.033, "RPBE": 0.108}, "agreement": "The methods agree on the sign. They span 0.075, or 110% of their mean size.", "lowest_site_near_the_fault": {"height_ang": -3.88, "segregation_energy_eV": {"r2SCAN": -0.255, "PBEsol": -0.283, "RPBE": -0.167}}, "sites": [{"height_ang": -1.29, "segregation_energy_eV": {"r2SCAN": 0.063, "PBEsol": 0.033, "RPBE": 0.108}, "r2SCAN": {"without_the_guest": {"stacking": "cubic", "neighbours_ang": "6 Zr at 3.195, 6 Zr at 3.245"}, "neighbours_ang": "1 Zr at 2.724, 1 Zr at 2.754, 2 Zr at 2.837, 2 Zr at 3.133, 2 Zr at 3.247, 2 Zr at 3.346, 2 Zr at 3.380", "move_off_the_site_ang": 0.12, "segregation_on_the_coarser_mesh_eV": 0.054}}, {"height_ang": -3.88, "segregation_energy_eV": {"r2SCAN": -0.255, "PBEsol": -0.283, "RPBE": -0.167}, "r2SCAN": {"without_the_guest": {"stacking": "hexagonal", "neighbours_ang": "6 Zr at 3.195, 6 Zr at 3.245"}, "neighbours_ang": "2 Zr at 2.818, 4 Zr at 2.855, 2 Zr at 3.192, 2 Zr at 3.453, 1 Zr at 3.621, 1 Zr at 3.674", "move_off_the_site_ang": 0.59, "segregation_on_the_coarser_mesh_eV": -0.3}}, {"height_ang": -9.04, "segregation_energy_eV": {"r2SCAN": 0.001}, "r2SCAN": {"without_the_guest": {"stacking": "hexagonal", "neighbours_ang": "6 Zr at 3.185, 6 Zr at 3.245"}, "neighbours_ang": "2 Zr at 2.691, 2 Zr at 2.899, 2 Zr at 2.904, 2 Zr at 3.334, 1 Zr at 3.587, 1 Zr at 3.595, 2 Zr at 3.777", "move_off_the_site_ang": 0.75, "segregation_on_the_coarser_mesh_eV": 0.0}}, {"height_ang": -11.62, "role": "the reference", "stands_at_eV": 0.0, "r2SCAN": {"without_the_guest": {"stacking": "hexagonal", "neighbours_ang": "6 Zr at 3.187, 6 Zr at 3.245"}, "neighbours_ang": "2 Zr at 2.684, 3 Zr at 2.909, 1 Zr at 2.913, 1 Zr at 3.319, 1 Zr at 3.325, 1 Zr at 3.578, 1 Zr at 3.584, 2 Zr at 3.795", "move_off_the_site_ang": 0.75}}], "change_in_the_fault's_energy_for_each_percent_of_those_sites_mJ_per_m2": {"about": "It's an estimate for dilute guests spread at random, with no segregation. One part sums the energies on the 4 atomic planes of Zr nearest the fault, and is uncertain by about 0.4, from the reference alone. The other is from the clean fault's energies in the DFT code under biaxial strains of ±2%, as each per cent changes the lattice by −0.149%, taken as alike along all axes.", "r2SCAN": -8.0, "its_parts": {"from_the_sites": -6.7, "from_the_lattice": -1.2}}, "relaxation_volume_at_the_reference_from_the_cell's_pressure_r2SCAN_ang3": -10.5, "clean_fault_r2SCAN": {"energy_mJ_per_m2": 286, "expansion_along_the_normal_ang": 0.04, "volume_for_each_site_ang3": 23.54}, "perfect_crystal_r2SCAN": {"space_group": "P6_3/mmc (194)", "unstrained_cell_to_which_the_indices_refer": {"a_ang": 3.245, "b_ang": 3.245, "c_ang": 5.155, "alpha": 90.0, "beta": 90.0, "gamma": 120.0}, "bulk_modulus_at_fixed_shape_and_sites_GPa": 95}, "structures_r2SCAN": {"about": "The atoms are those nearest the guest, in Å from it, with z along the fault's normal.", "cell_ang": [[9.734, -5.62, 0.0], [0.0, 11.24, 0.0], [-1.622, -0.937, 25.819]], "at_a_height_of_-1.29_ang": ["Os 0.000 0.000 0.000", "Zr 1.349 0.779 2.235", "Zr -1.386 -0.800 -2.242", "Zr 1.492 -2.410 0.118", "Zr -1.341 2.497 0.118", "Zr 1.712 -0.787 -2.503", "Zr 0.174 1.877 -2.503", "Zr -1.636 -2.798 0.191", "Zr -3.241 -0.018 0.191", "Zr -0.106 -1.925 2.734", "Zr -1.721 0.871 2.734", "Zr 1.739 2.899 -0.002", "Zr 3.380 0.056 -0.002", "Zr 0.104 -3.702 -2.440", "Zr -3.154 1.941 -2.440", "Zr 3.234 -1.915 2.690", "Zr -0.042 3.758 2.690", "Zr 3.440 1.986 -2.556", "Zr -3.366 -1.944 2.791", "Zr 0.093 0.054 -5.032", "Zr 3.337 -3.623 -2.413", "Zr -1.469 4.701 -2.413", "Zr 1.596 -0.915 5.203", "Zr 0.006 1.840 5.203", "Zr 0.058 -5.527 0.155", "Zr -4.758 2.814 0.155", "Zr -4.810 -2.777 0.128", "Zr 1.580 -4.652 2.678", "Zr -3.239 3.695 2.678", "Zr -1.670 -0.964 5.315"], "at_the_reference": ["Os 0.000 0.000 0.000", "Zr 1.600 -2.154 -0.002", "Zr -1.603 -2.153 -0.003", "Zr -1.564 -0.118 -2.449", "Zr -1.568 -0.123 2.448", "Zr 1.566 -0.124 2.450", "Zr 1.565 -0.122 -2.454", "Zr 3.228 0.773 -0.003", "Zr -3.234 0.774 -0.002", "Zr -0.001 2.567 2.493", "Zr 0.001 2.570 -2.498", "Zr 1.628 3.428 -0.003", "Zr -1.632 3.427 -0.003", "Zr -0.002 -3.006 2.558", "Zr 0.000 -3.006 -2.559", "Zr 3.268 2.641 2.593", "Zr -3.271 2.641 2.593", "Zr 3.270 2.641 -2.595", "Zr -3.269 2.641 -2.595", "Zr -0.002 -4.951 -0.003", "Zr -3.238 -2.981 -2.572", "Zr 3.236 -2.983 2.572", "Zr 3.237 -2.982 -2.573", "Zr -3.241 -2.981 2.570", "Zr -0.004 0.767 5.066", "Zr -0.001 0.771 -5.077", "Zr 4.864 -2.054 -0.003", "Zr 4.840 -0.177 -2.583", "Zr -4.842 -0.180 2.582", "Zr 1.620 -2.031 5.113"]}, "notes_on_the_results": {"doubts": ["The lowest form found isn't the same at every site, so a lower one may have been missed at some.", "The guest lies 0.75 Å off its site at the reference, and not every direction was tried at each site. ", "The guest made whole atomic planes slide, by up to 0.26 Å, which a lone guest couldn't do, so its energy there may be too low."]}, "run_times": ["r²SCAN relaxation of the perfect crystal, in the DFT code (2 atoms): 15 s on 8 vCPUs (AMD EPYC).", "r²SCAN relaxation of a fault, with single points of it and of the perfect crystal, in the DFT code (10 atoms): 122 s on 16 vCPUs (AMD EPYC).", "a search of a guest's sites and forms on the learned potential PET-MAD (120 atoms): 41 s on 16 vCPUs (Intel Xeon).", "r²SCAN runs of the wide cell without a guest, in the DFT code, 2 runs (120 atoms): 228 to 317 s each on 16 vCPUs (AMD EPYC 9755).", "r²SCAN relaxation and single point of a guest at one site, in the DFT code, 7 runs (120 atoms): 1,713 to 4,899 s each on 16 vCPUs (AMD EPYC, Intel Xeon, Intel Xeon 6975P-C).", "r²SCAN relaxation and single point of a guest at one site, in the DFT code, 2 runs (120 atoms): 1,115 to 5,510 s each on 32 vCPUs (AMD EPYC, Intel Xeon).", "r²SCAN relaxation and single point of a guest at one site, in the DFT code, 3 runs (120 atoms): 73 to 81 s each on one H100.", "PBEsol search for the perfect crystal's volume, in the DFT code (2 atoms): 27 s on 8 vCPUs (Intel Xeon).", "PBEsol single points on r²SCAN's structures, in the DFT code, 3 runs (120 atoms): 746 to 1,058 s each on 16 vCPUs (AMD EPYC 9755, Intel Xeon).", "RPBE search for the perfect crystal's volume, in the DFT code (2 atoms): 25 s on 8 vCPUs (Intel Xeon).", "RPBE single points on r²SCAN's structures, in the DFT code, 3 runs (120 atoms): 618 to 1,165 s each on 16 vCPUs (AMD EPYC, Intel Xeon, Intel Xeon 6975P-C)."]}